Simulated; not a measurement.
{"formula": "HgZn2S3", "space_group": "Fdd2", "property": "point defect", "of": {"defect": "interstitial Zn"}, "method": {"name": "HSE06 supercell at one k-point, with the atoms held where r²SCAN left them after a search in PBEsol, and corrected for its size", "program": "VASP 6.6.1, with our DFT code for the band gap and the permittivities, and pydefect 0.10.1 for the correction"}, "notes": ["Charges from +2 to 0 were calculated, in a supercell of 72 atoms whose images lie 11.1 Å apart. There, at one mean-value k-point, away from Γ, VASP relaxed eight defect structures with PBEsol, and then, with r²SCAN, the best at each charge that the defect held. A relaxation stops, often at its first step in the second functional, once it is predicted to gain under 4 meV more in the first or 8 meV in the second, and that gain is counted. One that runs out of steps may have up to 50 meV left. The size correction (after Kumagai and Oba) uses a static permittivity of 11.5 to 12.2 by axis.", "VASP then ran HSE06 on four of the defect's structures and on the perfect cell, with the atoms held. Those are the states that were stable in r²SCAN or might become so, and the hybrid hasn't tested any other charge. The valence-band top is the perfect cell's highest level, moved by r²SCAN's step from its k-point to the true top, and the gap of 2.1 eV is HSE06's by our DFT code. These values leave out spin–orbit coupling, which hardly changes the ground state's gap.", "Only its likeliest places were calculated, so a lower one may have been missed. Only the nearest neighbours are listed, so longer bonds may be left out.", "A shallow level's depth isn't the hybrid's own, since the model takes its mass and permittivity from the study in r²SCAN.", "The remaining notes are on the crystal's structure and ground state.", "The gap in r²SCAN is typically 20 to 30% too narrow, by our tests."], "caution": "Some of these results are doubtful; see the notes after them.", "structure": {"cell": {"a": 7.88, "b": 23.652, "c": 11.056}, "sites": [["Hg", "16b", 0.0033, 0.1707, 0], ["Zn", "8a", 0, 0, 0.4993], ["Zn", "8a", 0, 0, 0.9994], ["Zn", "16b", 0.0003, 0.165, 0.4996], ["S", "16b", 0.0012, 0.2584, 0.1338], ["S", "16b", 0.0161, 0.4207, 0.6224], ["S", "16b", 0.0174, 0.0824, 0.617]], "relaxed_in": "r²SCAN", "starting_structure": "a calculated one from the Alexandria database"}, "values": {"host_band_gap_eV": 2.11, "stable_charges": [2, 1, 0], "further_charges_may_be_stable": true, "transition_levels": [{"charges": "+2/+1", "above_valence_band_eV": 2.04, "below_conduction_band_eV": 0.07, "kind": "shallow donor"}, {"charges": "+1/0", "above_valence_band_eV": 2.09, "below_conduction_band_eV": 0.02, "kind": "shallow donor"}]}, "ground_state": {"method": "r²SCAN", "program": "our DFT code", "energy_above_hull_meV_per_atom": 21, "magnetic_order": "none"}, "notes_on_the_results": {"notes": ["As the Fermi level rises through the gap, the defect's charge goes from +2 to +1, then 0. (+2/+1) is shallow: no deeper state of its electron was found, and a hydrogen-like model with a calculated band mass of 0.17 free-electron masses binds it by roughly 0.066 eV. (+1/0) is shallow: no deeper state of its electron was found, and a hydrogen-like model with a calculated band mass of 0.17 free-electron masses binds it by roughly 0.017 eV. No negative state was found to be stable in the gap.", "Counting from the valence-band top, the study from r²SCAN's energies, in the same gap, has (+2/+1) at 1.94 eV; (+1/0) at 2.06 eV. That study's energy at a charge of +1 isn't plain r²SCAN's, whose self-interaction tends to spread a carrier. The trapped electron's energy is taken from its orbital, as calculated in the same structure without that carrier. Not all of that study's levels are settled.", "At a charge of +2, it has 4 S at 2.33 to 2.39 Å.", "No run was made at a negative charge, since the search stops where PBEsol shows no level of the defect's own for more electrons, so such a state isn't ruled out."], "on_the_method": {"known_error": "This sort of defect wasn't checked systematically, but donors' levels deeper than 0.1 eV were 0.3 eV from measured ones on average, and anion vacancies' 0.5 eV."}}, "run_times": {"this_property": ["Our DFT code, r²SCAN single point (24 atoms, 25 k-points): 24 s on 4 vCPUs (AMD EPYC).", "Our DFT code, HSE06 single point (24 atoms, 32 k-points): 2.3 min on 32 vCPUs (AMD EPYC).", "Our DFT code, r²SCAN single point with band energies (24 atoms, 48 k-points, bands at 4 k-points): 37 s on 4 vCPUs (AMD EPYC).", "Our DFT code, r²SCAN DFPT Γ-point phonons, permittivity and Born charges with their ground state (24 atoms, 48 k-points, further k-points of its own for the field's response): 6.1 min on 16 vCPUs (AMD EPYC).", "pydefect, finite-size charge corrections, 14 runs: 2 to 8 s each on 4 vCPUs, summing to 44 s.", "Its runs, timed or not, include those on the perfect crystal, and the semilocal search for the defect's structures."]}}